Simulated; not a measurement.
{"material": "P6₃/mmc MnAs(10-10) on P-3m1 Ag₂F(10-10)", "family": "joints between two conductors", "design": {"substrate": "Ag2F", "film": "MnAs", "fit": 1}, "method": "One abrupt interface between two stoichiometric slabs in vacuum, at 0 K, with the film strained to the substrate. Indices are on the axes of each space group's standard setting. Each crystal was relaxed beforehand in r²SCAN+rVV10 in VASP. The learned potential PET-MAD ranked its faces and endings, and with D3 chose the arrangement, and but for magnetic metals and some other magnets set the film's thinning and inner displacements and each slab's far face, which DFT holds as they are. r²SCAN+rVV10 in our DFT code (PAW, 480 eV, dipole correction) relaxed up to 6 Å on each side of the interface, and the same atoms of each slab alone, for up to three pairs of endings. The values are those of the pair with the highest work of separation less the cost of its two cuts, which is the potential's less what the bare slabs gain in DFT.", "check_against_measurements": {"summary": "The works were compared with published values for 30 pairs. The 6 pairs of solid elements, whose values rest on estimated surface energies, were 0.27 J/m² off (root mean square), but the 24 of a metal on a carbide, nitride or boride, mostly measured as liquid drops and then raised by 28% (the median by which the solid metals' calculated surface energies exceed their liquids' measured surface tensions), were 1.3 J/m² too high on average, and their differences hardly beat predicting none (1.15 against 1.26 J/m²). The work functions of 41 faces, nearly all of elements, were 0.31 eV off, and 0.11 eV too low on average. Works between other compounds, and the distance, are unchecked. About a fifth of the library was added after this comparison: most of its magnets, ordered alloys and semimetals, every crystal of over 24 atoms, and those with Pr, Nd or a noble gas.", "properties": {"work of separation": {"bar": "missed, with an error in a change of 1.18 J/m², against a bar of 0.45 and 1.44 for predicting no change", "least_change_taken_as_resolved": "1.45 J/m²"}, "contact potential": {"bar": "missed, with an error in a change of 0.41 eV, against a bar of 0.30 and 0.82 for predicting no change", "least_change_taken_as_resolved": "0.45 eV"}}}, "warnings": ["r²SCAN often makes a magnetic metal's moments too large, as it may MnAs's.", "Nothing tests how far the two crystals would react in time, or whether this interface could be grown. Other faces, endings or oxygen contents can give very different values."], "caution": "Some of these results are doubtful; see the notes after them.", "substrate": {"formula": "Ag2F", "space_group": "P-3m1", "lattice_lengths_A": [2.97, 2.97, 5.714], "face": "(10-10)", "cells_in_the_ending": 1, "outer_planes_before_relaxing": "Ag, F at 0.9 Å, Ag at 1.7 Å, Ag at 2.6 Å", "on_the_relaxed_bare_face": "each element's outermost atom lies at a depth of 0.0 Å for F and 0.2 Å for Ag", "bare_work_function_eV": 4.98}, "film": {"formula": "MnAs", "space_group": "P6_3/mmc", "lattice_lengths_A": [3.736, 3.736, 5.686], "face": "(10-10)", "cells_in_the_ending": 1, "outer_planes_before_relaxing": "As, Mn₂ at 1.1 Å, As at 2.2 Å", "on_the_relaxed_bare_face": "each element's outermost atom lies at a depth of 0.0 Å for As and 1.1 Å for Mn", "note": "The lattice lengths are the unstrained crystal's, and the bare levels the strained film's.", "bare_work_function_eV": 4.89}, "fit": "4 cells of MnAs(10-10) on 5 of Ag₂F(10-10), with [0001] along [0001], in 84.8 Å² and 139 atoms; the film is strained by +0.5% and −0.6% in the plane and +0.1% along its normal", "values": {"work_of_separation_J_per_m2": 1.26, "shortest_distance_across_A": 2.04, "contact_potential_eV": -0.08}, "standard_errors": {}, "definitions": {"work_of_separation_J_per_m2": "The energy to part the interface into two relaxed slabs, with the film still strained.", "shortest_distance_across_A": "The shortest distance between an atom of the substrate and one of the film.", "contact_potential_eV": "The film's work function less the substrate's, on the bare faces that join."}, "search": ["the learned potential PET-MAD, with D3's dispersion, relaxed 32 placings, and has a work of separation of 1.75 J/m² for this one", "Ag₂F ends, before relaxing and in one cell of its face, in Ag, F at 0.9 Å, Ag at 1.7 Å, Ag at 2.6 Å", "MnAs ends, before relaxing and in one cell of its face, in As, Mn₂ at 1.1 Å, As at 2.2 Å", "the potential has no spin, and was given V in place of Mn", "in the search, magnetic MnAs kept its bulk's structure throughout"], "other_endings": [], "bonding": "shortest distance across 2.04 Å (Mn–F, the film's atom first); contacts within 1.17 times their covalent radii and 0.7 Å of both atoms' shortest: Mn–F 2.4 per nm² at 2.04–2.20 Å, As–Ag 9.4 per nm² at 2.53–3.04 Å, Mn–Ag 10.6 per nm² at 2.66–3.31 Å", "magnetism": ["bulk MnAs is ferromagnetic, with 3.8 µB on Mn and 3.6 µB for each formula unit, which came lowest from 6 collinear starts in VASP's r²SCAN before it was relaxed, by 61 meV for each magnetic atom; longer and non-collinear orders weren't tried, and the real crystal's may differ", "in our DFT code's spheres, which differ from VASP's, its magnetic atoms nearest the interface have 3.5 to 3.9 µB on Mn, against 3.8 µB on Mn at the bare face; inside the slab they have 3.7 µB on Mn", "with spins started as in the bulk, the joined cell has 117.0 µB, and its parts 118.0"], "moments_of_the_structures_atoms_bohr_magnetons": [0.0, 0.0, 0.0, 0.0, 0.0, -0.0, 0.0, -0.0, 0.0, -0.0, -0.0, 0.0, -0.0, 0.07, -0.01, 0.0, 0.0, 0.0, 0.0, 0.0, 0.0, 0.0, 0.0, 0.0, -0.0, -0.0, 0.0, -0.01, -0.01, 0.01, 0.0, 0.0, 0.0, 0.0, 0.0, 0.0, 0.0, 0.0, 0.0, 0.0, -0.0, 0.0, -0.0, -0.0, 0.0, 0.0, 0.0, 0.0, 0.0, 0.0, -0.0, 0.0, -0.0, 0.0, 0.0, -0.0, 0.0, -0.01, -0.01, -0.0, 0.0, 0.0, 0.0, 0.0, 0.0, 0.0, 0.0, -0.0, 0.0, -0.0, 0.0, 0.0, -0.01, -0.0, -0.01, -0.25, 3.86, 3.86, -0.17, -0.18, 3.66, 3.67, -0.17, -0.17, 3.69, 3.66, -0.17, -0.17, 3.55, 3.67, -0.17, -0.25, 3.86, 3.86, -0.17, -0.18, 3.67, 3.67, -0.17, -0.17, 3.67, 3.66, -0.17, -0.17, 3.68, 3.88, -0.17, -0.25, 3.86, 3.86, -0.17, -0.18, 3.66, 3.67, -0.17, -0.17, 3.66, 3.65, -0.19, -0.16, 3.56, 3.67, -0.16, -0.25, 3.86, 3.86, -0.17, -0.18, 3.67, 3.67, -0.17, -0.16, 3.65, 3.64, -0.17, -0.15, 3.68, 3.5, -0.15], "structure": {"cell_A": [[0.0, 5.714, 0.0], [-14.849, 0.0, 0.0], [0.0, 0.0, 38.4]], "symbols": "Ag F Ag Ag F Ag Ag F Ag Ag F Ag Ag F Ag Ag F Ag Ag F Ag Ag F Ag Ag F Ag Ag F Ag Ag F Ag Ag F Ag Ag F Ag Ag F Ag Ag F Ag Ag F Ag Ag F Ag Ag F Ag Ag F Ag Ag F Ag Ag F Ag Ag F Ag Ag F Ag Ag F Ag Ag F Ag As Mn Mn As As Mn Mn As As Mn Mn As As Mn Mn As As Mn Mn As As Mn Mn As As Mn Mn As As Mn Mn As As Mn Mn As As Mn Mn As As Mn Mn As As Mn Mn As As Mn Mn As As Mn Mn As As Mn Mn As As Mn Mn As", "substrate_atoms": 75, "positions_from_the_learned_potential_A": [[-10.4, 1.1, 6.9], [-8.91, 5.04, 6.74], [-10.4, 3.64, 7.91], [-11.88, 1.67, 9.2], [-10.39, 5.5, 9.67], [-8.91, 3.97, 10.76], [-10.39, 1.75, 11.64], [-8.91, 0.0, 12.5], [-10.41, 3.97, 13.35], [-11.9, 1.76, 14.25], [-10.5, 5.68, 15.1], [-8.87, 4.03, 15.81], [-10.44, 1.74, 16.79], [-11.68, 4.51, 19.4], [-9.55, 3.73, 18.49], [-7.43, 1.1, 6.9], [-5.94, 5.04, 6.74], [-7.43, 3.64, 7.91], [-8.91, 1.67, 9.2], [-7.42, 5.5, 9.67], [-5.94, 3.97, 10.76], [-7.42, 1.75, 11.64], [-5.94, 0.0, 12.5], [-7.42, 3.98, 13.32], [-8.92, 1.76, 14.25], [-7.48, 0.08, 14.94], [-5.95, 4.03, 15.85], [-7.44, 1.99, 17.11], [-9.01, 0.04, 17.43], [-7.0, 4.42, 18.72], [-4.46, 1.1, 6.9], [-2.97, 5.04, 6.74], [-4.46, 3.64, 7.91], [-5.94, 1.67, 9.2], [-4.45, 5.5, 9.67], [-2.97, 3.97, 10.76], [-4.45, 1.75, 11.64], [-2.97, 0.0, 12.5], [-4.45, 3.96, 13.34], [-5.96, 1.76, 14.27], [-4.45, 0.05, 14.92], [-2.96, 4.06, 15.88], [-4.47, 1.9, 16.8], [-5.96, 0.14, 17.25], [-4.39, 4.22, 18.45], [-1.49, 1.1, 6.9], [-14.85, 5.04, 6.74], [-1.49, 3.64, 7.91], [-2.97, 1.67, 9.2], [-1.48, 5.5, 9.67], [-0.0, 3.97, 10.76], [-1.48, 1.75, 11.64], [-0.0, 0.0, 12.5], [-1.49, 3.98, 13.35], [-2.95, 1.78, 14.29], [-1.44, 0.08, 14.95], [-0.04, 4.07, 15.89], [-1.49, 2.03, 17.12], [-2.99, 0.17, 17.31], [-1.78, 4.42, 18.86], [-13.37, 1.1, 6.9], [-11.88, 5.04, 6.74], [-13.37, 3.64, 7.91], [-0.0, 1.67, 9.2], [-13.36, 5.5, 9.67], [-11.88, 3.97, 10.76], [-13.36, 1.75, 11.64], [-11.88, 0.0, 12.5], [-13.38, 3.98, 13.37], [-14.84, 1.78, 14.32], [-13.26, 0.0, 15.15], [-11.89, 3.96, 16.05], [-13.32, 1.78, 16.91], [-0.01, 0.16, 17.45], [-13.99, 3.91, 18.56], [-0.46, 4.44, 31.66], [-2.32, 3.01, 30.59], [-2.32, 0.15, 30.59], [-4.17, 1.58, 29.51], [-2.32, 4.44, 28.43], [-0.46, 3.01, 27.35], [-0.46, 0.15, 27.35], [-2.32, 1.58, 26.27], [-0.46, 4.44, 25.19], [-2.32, 3.01, 24.11], [-2.32, 0.15, 24.11], [-4.17, 1.58, 23.03], [-2.32, 4.44, 21.95], [-0.46, 3.01, 20.87], [-0.46, 0.15, 20.87], [-2.32, 1.58, 19.79], [-4.17, 4.44, 31.66], [-6.03, 3.01, 30.59], [-6.03, 0.15, 30.59], [-7.88, 1.58, 29.51], [-6.03, 4.44, 28.43], [-4.17, 3.01, 27.35], [-4.17, 0.15, 27.35], [-6.03, 1.58, 26.27], [-4.17, 4.44, 25.19], [-6.03, 3.01, 24.11], [-6.03, 0.15, 24.11], [-7.88, 1.58, 23.03], [-6.03, 4.44, 21.95], [-4.17, 3.01, 20.87], [-4.17, 0.15, 20.87], [-6.03, 1.58, 19.79], [-7.88, 4.44, 31.66], [-9.74, 3.01, 30.59], [-9.74, 0.15, 30.59], [-11.6, 1.58, 29.51], [-9.74, 4.44, 28.43], [-7.88, 3.01, 27.35], [-7.88, 0.15, 27.35], [-9.74, 1.58, 26.27], [-7.88, 4.44, 25.19], [-9.74, 3.01, 24.11], [-9.74, 0.15, 24.11], [-11.6, 1.58, 23.03], [-9.74, 4.44, 21.95], [-7.88, 3.01, 20.87], [-7.88, 0.15, 20.87], [-9.74, 1.58, 19.79], [-11.6, 4.44, 31.66], [-13.45, 3.01, 30.59], [-13.45, 0.15, 30.59], [-0.46, 1.58, 29.51], [-13.45, 4.44, 28.43], [-11.6, 3.01, 27.35], [-11.6, 0.15, 27.35], [-13.45, 1.58, 26.27], [-11.6, 4.44, 25.19], [-13.45, 3.01, 24.11], [-13.45, 0.15, 24.11], [-0.46, 1.58, 23.03], [-13.45, 4.44, 21.95], [-11.6, 3.01, 20.87], [-11.6, 0.15, 20.87], [-13.45, 1.58, 19.79]], "relaxed_positions_A": [[-10.4, 1.1, 6.9], [-8.91, 5.04, 6.74], [-10.4, 3.64, 7.91], [-11.88, 1.67, 9.2], [-10.39, 5.5, 9.67], [-8.91, 3.97, 10.76], [-10.39, 1.75, 11.64], [-8.91, 0.0, 12.5], [-10.41, 3.94, 13.33], [-11.89, 1.76, 14.28], [-10.49, 5.67, 15.08], [-8.87, 3.99, 15.78], [-10.43, 1.73, 16.83], [-11.67, 4.73, 19.28], [-9.65, 3.83, 18.43], [-7.43, 1.1, 6.9], [-5.94, 5.04, 6.74], [-7.43, 3.64, 7.91], [-8.91, 1.67, 9.2], [-7.42, 5.5, 9.67], [-5.94, 3.97, 10.76], [-7.42, 1.75, 11.64], [-5.94, 0.0, 12.5], [-7.42, 3.94, 13.3], [-8.92, 1.72, 14.27], [-7.45, 0.04, 14.92], [-5.95, 4.01, 15.82], [-7.44, 1.99, 17.12], [-8.91, 0.04, 17.39], [-7.06, 4.45, 18.72], [-4.46, 1.1, 6.9], [-2.97, 5.04, 6.74], [-4.46, 3.64, 7.91], [-5.94, 1.67, 9.2], [-4.45, 5.5, 9.67], [-2.97, 3.97, 10.76], [-4.45, 1.75, 11.64], [-2.97, 0.0, 12.5], [-4.45, 3.94, 13.32], [-5.95, 1.75, 14.28], [-4.45, 0.01, 14.89], [-2.95, 4.04, 15.84], [-4.47, 1.9, 16.83], [-5.92, 0.1, 17.27], [-4.39, 4.22, 18.42], [-1.49, 1.1, 6.9], [-14.85, 5.04, 6.74], [-1.49, 3.64, 7.91], [-2.97, 1.67, 9.2], [-1.48, 5.5, 9.67], [-0.0, 3.97, 10.76], [-1.48, 1.75, 11.64], [0.0, 0.0, 12.5], [-1.47, 3.94, 13.32], [-2.95, 1.75, 14.3], [-1.46, 0.03, 14.93], [-0.03, 4.01, 15.86], [-1.5, 2.01, 17.11], [-3.01, 0.14, 17.31], [-1.72, 4.42, 18.79], [-13.37, 1.1, 6.9], [-11.88, 5.04, 6.74], [-13.37, 3.64, 7.91], [-0.0, 1.67, 9.2], [-13.36, 5.5, 9.67], [-11.88, 3.97, 10.76], [-13.36, 1.75, 11.64], [-11.88, 0.0, 12.5], [-13.36, 3.95, 13.36], [-14.83, 1.74, 14.32], [-13.27, -0.02, 15.14], [-11.87, 3.95, 16.04], [-13.32, 1.8, 16.94], [-0.04, 0.12, 17.41], [-13.88, 4.06, 18.53], [-0.46, 4.57, 31.59], [-2.32, 3.15, 30.52], [-2.32, 0.29, 30.52], [-4.17, 1.72, 29.44], [-2.32, 4.57, 28.36], [-0.46, 3.15, 27.28], [-0.46, 0.29, 27.28], [-2.32, 1.72, 26.2], [-0.46, 4.57, 25.12], [-2.33, 3.15, 24.03], [-2.32, 0.28, 24.03], [-4.17, 1.69, 22.96], [-2.3, 4.6, 21.83], [-0.42, 3.13, 20.93], [-0.42, 0.31, 20.79], [-2.22, 1.76, 19.74], [-4.17, 4.57, 31.59], [-6.03, 3.15, 30.52], [-6.03, 0.29, 30.52], [-7.88, 1.72, 29.44], [-6.03, 4.57, 28.36], [-4.17, 3.15, 27.28], [-4.17, 0.29, 27.28], [-6.03, 1.72, 26.2], [-4.17, 4.57, 25.12], [-6.01, 3.15, 24.02], [-6.02, 0.28, 24.03], [-7.88, 1.72, 23.02], [-6.03, 4.58, 21.83], [-4.15, 3.12, 20.84], [-4.18, 0.29, 20.67], [-6.1, 1.82, 19.72], [-7.88, 4.57, 31.59], [-9.74, 3.15, 30.52], [-9.74, 0.29, 30.52], [-11.6, 1.72, 29.44], [-9.74, 4.57, 28.36], [-7.88, 3.15, 27.28], [-7.88, 0.29, 27.28], [-9.74, 1.72, 26.2], [-7.88, 4.57, 25.12], [-9.74, 3.16, 24.06], [-9.74, 0.29, 24.06], [-11.6, 1.72, 23.0], [-9.74, 4.61, 21.9], [-7.93, 3.14, 20.92], [-7.88, 0.33, 20.85], [-9.73, 1.69, 19.79], [-11.6, 4.57, 31.59], [-13.45, 3.15, 30.52], [-13.45, 0.29, 30.52], [-0.46, 1.72, 29.44], [-13.45, 4.57, 28.36], [-11.6, 3.15, 27.28], [-11.6, 0.29, 27.28], [-13.45, 1.72, 26.2], [-11.6, 4.57, 25.12], [-13.46, 3.15, 24.05], [-13.45, 0.29, 24.07], [-0.46, 1.7, 23.0], [-13.47, 4.61, 21.91], [-11.61, 3.17, 20.82], [-11.62, 0.36, 20.81], [-13.48, 1.75, 19.7]], "largest_force_eV_per_A": 0.074}, "notes_on_the_results": {"warnings": ["The joined cell has rearranged, moving an atom of F in Ag₂F by 1.9 Å, and another search could end elsewhere.", "The crystals have begun to react or mix, and the values include that. These atoms have lost at least half of their shortest bonds to their own crystal, and are bonded to the other: 1 F of Ag₂F (from Ag to Mn)."]}, "run_times": ["structure search with the learned potential PET-MAD and D3 (139 atoms): 253 s on 16 vCPUs (AMD EPYC).", "r²SCAN+rVV10 relaxation of a slab in our DFT code, 3 runs (64 to 139 atoms): 112 to 2,727 s each on 16 vCPUs (AMD EPYC, Intel Xeon).", "r²SCAN+rVV10 single point of a slab in our DFT code (139 atoms): 466 s on 60 vCPUs (Intel Xeon).", "r²SCAN+rVV10 single point of a slab in our DFT code, 2 runs (64 to 75 atoms): 69 to 75 s each on 16 vCPUs (AMD EPYC)."]}